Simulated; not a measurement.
{"formula": "YCo3B2", "space_group": "P6/mmm", "property": "sound speeds, the Debye temperature, and rough estimates of the thermal conductivity", "method": {"name": "Christoffel's equation for sound, starting from the crystal as relaxed in r²SCAN+rVV10", "program": "dft", "run_in": "r²SCAN+rVV10", "by_quantity": ["Debye temperature, longitudinal speed of sound, transverse speed of sound: r²SCAN+rVV10, from the elastic constants"], "in_general": "The elastic constants, from strained cells in the ground state's own method, give the speeds and the Debye temperature. Cahill's model gives the conductivity of a glass, and Slack's formula a rough one for the crystal, with no scattering calculated and the anharmonicity guessed from Poisson's ratio. In our test on 51 measured crystals, with r²SCAN's elastic constants, Slack's was typically off by a factor of 2.6, either way. The ground state's own program gives the stresses. Our own scripts fit the elastic constants to them, and apply the published formulas."}, "structure": {"cell": {"a": 5.019, "c": 2.935}, "sites": [["Y", "1a", 0, 0, 0], ["Co", "3g", 0.5, 0, 0.5], ["B", "2c", "1/3", "2/3", 0]], "relaxed_in": "r²SCAN+rVV10", "starting_structure": "a measured one from the Crystallography Open Database"}, "values": {"longitudinal_sound_speed_of_a_polycrystal_in_km/s": 7.33, "shear_sound_speed_of_a_polycrystal_in_km/s": 4.37, "Debye_mean_of_the_sound_speeds_in_km/s": 4.83, "highest_sound_speed_in_any_direction_in_km/s": 7.46, "lowest_sound_speed_in_any_direction_in_km/s": 4.0, "acoustic_impedance_of_a_polycrystal_in_MRayl": 54.6, "Debye_temperature_from_the_elastic_constants_in_K": 653, "least_lattice_thermal_conductivity_at_300_K_by_Cahill's_model_in_W/(m_K)": 1.42, "lattice_thermal_conductivity_at_300_K_by_Slack's_formula_in_W/(m_K)": null}, "notes_on_the_results": {"notes": ["Sound, from the elastic constants by the DFT code's r²SCAN+rVV10: in a polycrystal 7.33 km/s lengthwise and 4.37 in shear, from a bulk modulus of 211 GPa, a shear modulus of 142 GPa and a density of 7.45 g/cm³. Its acoustic impedance is 54.6 MRayl.", "The three waves' speeds in km/s are 7.43, 4.57 and 4.46 along a; 6.77, 4.46 and 4.46 along c. Over all directions they range from 4.00 to 7.46.", "Debye temperature: 653 K, from a mean speed of 4.83 km/s, which is over the single crystal's directions and weights the slowest waves most.", "Cahill's model gives 1.42 W/(m K) at 300 K for the conductivity that its lattice would have as a glass, which is roughly the least that it could have.", "In r²SCAN+rVV10 it is a metal, whose electrons carry and scatter heat, so Slack's estimate is left out."]}, "run_times": {"this_calculation": ["r²SCAN+rVV10 relaxation in a fixed cell for the elastic constants, 7 runs (12 atoms, 2,576 k-points, spin-polarised): from 4.9 min (3 steps) to 29 min (4 steps) on 16 vCPUs, summing to 81 min."]}}